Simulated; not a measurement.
{"formula": "RbH3Te", "space_group": "Pnnm", "property": "effective masses", "method": {"name": "r²SCAN without spin–orbit coupling or phonons, as the bare bands' conductivity masses, averaged over each edge's carriers at 300 K", "program": "The DFT code and BoltzTraP2 26.3.1", "known_error": "In our tests against HSE06 with spin–orbit coupling, r²SCAN's mean masses were 8% off for the electrons of 12 semiconductors and 13% off for the holes of nine, which were mostly too light."}, "notes": ["A carrier's mass is the harmonic mean over directions.", "The distance to the next band is the least at one k-point, among the states within 0.1 eV of the edge.", "Spin–orbit coupling on its heavy atoms can change the masses markedly.", "Values are capped at 50 mₑ. A heavier mass is only rough, and the interpolation's noise can make it far too light.", "Coordinates of k are in the reciprocal axes of the conventional cell.", "The remaining notes are on the crystal's structure and ground state.", "With spin–orbit coupling a gap in r²SCAN is usually too narrow, so it needn't be nearer the real one than the gap without."], "caution": "The crystal's structure or ground state is in some doubt; see the notes after the results.", "values": {"electron_mass_mₑ": 0.31, "electron_masses_by_direction_mₑ": {"along a": 0.11, "along c": 1.3, "along b": "over 50"}, "electron_density_of_states_mass_mₑ": 1.9, "effective_density_of_conduction_states_at_300_K_per_cm3": 6.8e+19, "conduction_bottom_at": "zone-boundary point k = (0.5, 0, 0.5)", "distance_to_the_next_conduction_band_eV": 0.0, "hole_mass_mₑ": 1.2, "hole_masses_by_direction_mₑ": {"along a": 0.59, "along c": 1.5, "along b": 5.0}, "hole_density_of_states_mass_mₑ": 1.5, "effective_density_of_valence_states_at_300_K_per_cm3": 4.4e+19, "valence_top_at": "Γ", "distance_to_the_next_valence_band_eV": 0.0}, "structure": {"cell": {"a": 6.696, "b": 11.071, "c": 5.827}, "sites": [["Rb", "4g", 0.0167, 0.3121, 0], ["H", "4e", 0, 0, 0.4357], ["H", "4g", 0.4367, 0.7527, 0], ["H", "4g", 0.4495, 0.6853, 0], ["Te", "4g", 0.2912, 0.007, 0]], "relaxed_in": "r²SCAN", "starting_structure": "a calculated one from the Alexandria database"}, "ground_state": {"method": "r²SCAN", "program": "dft", "energy_above_hull_meV_per_atom": 24, "magnetic_order": "none"}, "notes_on_the_results": {"notes": ["Electrons, whose edge lies at the zone-boundary point k = (0.5, 0, 0.5): 0.11 mₑ along a, 1.28 along c and 2000 along b, with a harmonic mean of 0.31. Their density-of-states mass, with all bands and valleys, is 1.95 mₑ. Two bands meet at the edge, to within 5 meV.", "The remaining notes are on the crystal's structure and ground state.", "The crystal's relaxation began in space group P2_1/c with 20 atoms in the primitive cell, and ended within 0.03 Å of the higher symmetry of space group Pnnm.", "Without spin–orbit coupling, a narrow gap in r²SCAN of a compound of Sb, Te, Hg or Tl can be too wide as well as too narrow."]}, "run_times": {"this_property": ["r²SCAN single point with band energies, 6 runs (20 atoms, 60 k-points): from 16 s (bands at 42 k-points) to 32 s (bands at 256 k-points) on 16 vCPUs (Intel Xeon), summing to 2.2 min.", "r²SCAN single point with band energies (20 atoms, 60 k-points, bands at 1 k-point): 16 s on 4 vCPUs (Intel Xeon).", "BoltzTraP2, band interpolation and Boltzmann transport (20 atoms, 6 bands, 792 irreducible k-points): 20 s on 4 vCPUs (Intel Xeon).", "Together these used 37 vCPU-minutes."]}}